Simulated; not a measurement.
{"title": "Diffusion of Bi through Ta, by vacancies", "series": ["Bi in elemental metals, on the host's site", "Guests in Ta, on the host's site"], "method": "Plane-wave PAW DFT in our DFT code, in a neutral periodic cell of the ideal crystal, of fixed size, at 0 K, with no zero-point energy or spin–orbit coupling. The learned potential PET-OMat-S 1.0 proposed starting structures, and gives none of the values. r²SCAN relaxed them with quicker settings: a 2×2×2 k-mesh, a smearing of 0.2 eV, coarser grids, larger cores for a host's late metals, and plane waves that fade out around 390 eV. r²SCAN's energies are single points at those structures, on a 5×5×5 mesh (interpolated from a coarser one) with that cutoff at 390 eV and a search for lower electronic and magnetic states, and are extrapolated from a smearing of 0.1 eV to none. PBEsol, RPBE and optB86b-vdW gave single points on the coarse mesh, with spin only where r²SCAN has moments and with those structures stretched to each one's own lattice, and take r²SCAN's correction for the mesh. Tantalum has 13 valence electrons.", "search": "The potential found 3 forms and tried 19 paths between them. r²SCAN then made 4 relaxations, screened the saddles that could matter by single points, and made 3 climbing-image elastic bands, from bent starts. No saddle's vibrations were calculated. The search allows one vacancy, within 5.2 Å of the guest, and at most one host atom on a wrong site, so it leaves out clusters of vacancies. This is diffusion through the perfect lattice, while in a real film grain boundaries are often much faster.", "definitions": "The migration barrier is the highest saddle of the lowest path found on which the guest can travel without end, over the defect's lowest form. The pair has to travel as a whole, so the vacancy must also get round the guest, or leave it and come back. A binding energy is positive where the two attract. The activation energies are the highest saddle over the lone guest on its site, with and without the cost of making the vacancy, and hold at low temperature while few guests are paired. But where a vacancy costs less than the binding energy, most guests on these sites are paired in equilibrium, so the one with equilibrium vacancies counts from the pair, and equals the migration barrier. Clusters aren't allowed for. A guest that prefers another sort of site has to pay that difference too. A removed host atom joins the host. A relaxation volume is by how much the defect would swell a free crystal, and directions are on the conventional cell's three axes.", "known_errors": "Against measurements, the main method's activation energies were 7% off on average (0.23 eV, and at worst 32% too low, for Pt in Pt) for self-diffusion in 9 metals, and 6% off on average (0.22 eV, and at worst 17% too high, for Al in Zr) for 14 solutes in Ni, W, Ti and Zr. Differences between guests in one host were off by 0.28 eV, which is 74% of their mean size, and 10 of the 11 over 0.3 eV had the right sign. That misses our mark for the differences. The barrier wasn't checked apart from the other terms. In tests, a final mesh 1.6 times as dense moved 9 barriers by 0.01 eV on average (0.4% of their size, and 0.03 eV at most), and 21 vacancies' formation energies by 0.03 eV on average (1.4% of their size, and 0.13 eV at most). Cells of twice the size moved 14 barriers by 0.09 eV on average (3.0% of their size, and 0.39 eV at most), and 12 vacancies' formation energies by 0.07 eV on average (2.3% of their size, and 0.29 eV at most). VASP in our DFT code's place moved 7 barriers by 0.01 eV on average (0.3% of their size, and 0.02 eV at most), and 4 vacancies' formation energies by 0.01 eV on average (0.3% of their size, and 0.02 eV at most). The search can miss a lower path or form. Of 53 routes that a test searched again, twice as hard and with other potentials, 4 ended with a saddle or a resting form over 0.1 eV lower, and 2 with one that much higher, by up to 23% of the barrier. Binding energies are less sure in proportion. The denser mesh moved 7 of them by 0.03 eV on average (9% of their size, and 0.06 eV at most), and the larger cells moved 10 by 0.04 eV (10%, and 0.14 eV at most).", "host": {"name": "Ta", "structure": "body-centred cubic", "space_group": "Im-3m (229)", "r²SCAN lattice constants, Å": [3.305, 3.305, 3.305], "r²SCAN bulk modulus, GPa": 201, "supercell": "108 sites, at least 14.02 Å from their images"}, "values": {"migration barrier, eV": {"r²SCAN": 1.13, "PBEsol": 1.12, "RPBE": 1.03, "optB86b-vdW": 1.1}, "vacancy's formation energy, eV": {"r²SCAN": 3.17, "PBEsol": 3.27, "RPBE": 2.95, "optB86b-vdW": 3.19}, "activation energy with equilibrium vacancies, eV": {"r²SCAN": 3.73, "PBEsol": 3.7, "RPBE": 3.39, "optB86b-vdW": 3.61}, "binding energy of the lowest pair, eV": {"r²SCAN": 0.56, "PBEsol": 0.69, "RPBE": 0.59, "optB86b-vdW": 0.68}, "activation energy at a fixed concentration of vacancies, eV": {"r²SCAN": 0.57, "PBEsol": 0.43, "RPBE": 0.44, "optB86b-vdW": 0.43}, "r²SCAN binding energy of a pair 4.67 Å apart, partly with the quicker settings, eV": -0.01, "the path's highest hop that moves the guest": {"in which": "the guest moves 2.52 Å", "its top over the lowest pair, eV": {"r²SCAN": 0.53, "PBEsol": 0.42, "RPBE": 0.38, "optB86b-vdW": 0.4}}, "directions": "That barrier is for travel in all three dimensions.", "agreement": "r²SCAN, PBEsol, RPBE and optB86b-vdW put the migration barrier from 1.03 to 1.13 eV, a spread of 9% of r²SCAN's value."}, "rates": {"about": "Each is log₁₀ of a rate in s⁻¹, as ν exp(−E/kT) with that functional's energy. ν is 2.1 THz, the frequency in a sine-shaped well of the limiting hop's r²SCAN height, length and mass. That leaves out the entropy and the number of equivalent hops, which can add two or more decades, and an error of 0.1 eV is 0.75 decades at 400 °C.", "one pair's passages over the highest saddle": {"100 °C": {"r²SCAN": -2.9, "PBEsol": -2.9, "RPBE": -1.6, "optB86b-vdW": -2.6}, "400 °C": {"r²SCAN": 3.9, "PBEsol": 3.9, "RPBE": 4.6, "optB86b-vdW": 4.1}, "800 °C": {"r²SCAN": 7.0, "PBEsol": 7.0, "RPBE": 7.5, "optB86b-vdW": 7.2}}, "one guest atom's, with equilibrium vacancies": {"100 °C": {"r²SCAN": -38.1, "PBEsol": -37.7, "RPBE": -33.4, "optB86b-vdW": -36.5}, "400 °C": {"r²SCAN": -15.6, "PBEsol": -15.4, "RPBE": -13.0, "optB86b-vdW": -14.7}, "800 °C": {"r²SCAN": -5.2, "PBEsol": -5.1, "RPBE": -3.6, "optB86b-vdW": -4.6}}}, "the lowest form, in r²SCAN": {"form": "The guest is on a site of Ta, 0.17 Å from its centre. Empty site: Ta (2.7 Å from the guest).", "guest's nearest atoms' distances, Å": {"Ta": [2.95, 2.95, 2.95, 3.0, 3.0, 3.0, 3.1, 3.19, 3.19, 3.2, 3.42, 3.44, 3.44]}, "guest's Bader charge, e": -0.83, "guest's Bader volume, Å³": 25.7, "guest's moment, μB": 0.0, "relaxation volume, Å³": -1.6, "atoms around the guest (x y z from it, Å)": "Ta -1.87 1.61 -1.61; Ta 1.60 -1.89 -1.60; Ta 1.60 1.61 1.89; Ta -1.78 -1.80 -1.60; Ta -1.78 1.61 1.80; Ta 1.61 -1.79 1.79; Ta -1.78 -1.79 1.79; Ta 3.19 -0.04 0.04; Ta -0.04 3.19 0.05; Ta -0.04 -0.05 -3.19; Ta -3.41 -0.11 0.11; Ta -0.10 -0.11 3.43; Ta -0.10 -3.44 0.11"}, "the highest saddle, in r²SCAN": {"on a hop in which": "an atom of Ta moves 2.56 Å", "that atom's nearest atoms' distances, Å": {"Ta": [2.73, 2.78, 2.78, 2.83, 2.84, 2.86, 3.38, 3.46, 3.46, 3.47, 3.47], "Bi": [3.53]}, "guest's nearest atoms' distances, Å": {"Ta": [2.94, 2.96, 2.96, 2.99, 2.99, 3.01, 3.1, 3.21, 3.24, 3.24, 3.38, 3.44, 3.44, 3.53]}, "guest's Bader charge, e": -0.79, "guest's Bader volume, Å³": 25.0, "guest's moment, μB": 0.0, "relaxation volume, Å³": -1.1, "atoms around the guest (x y z from it, Å)": "Ta -1.82 1.63 -1.63; Ta 1.63 -1.87 -1.62; Ta 1.63 1.62 1.87; Ta -1.78 1.59 1.81; Ta -1.78 -1.81 -1.59; Ta 1.63 -1.79 1.79; Ta -1.74 -1.81 1.81; Ta 3.21 -0.04 0.04; Ta -0.05 -0.15 -3.23; Ta -0.04 3.23 0.16; Ta -3.38 -0.10 0.10; Ta -0.07 -3.44 0.10; Ta -0.07 -0.10 3.44"}, "path": {"about": "Energies here are r²SCAN's with the quicker settings, over form A, which is the lowest with the final ones. These hops can be repeated without end, and each round advances the guest by 0.95 Å along [1 1 1] on average.", "forms": {"A": {"energy, eV": 0.0, "form": "The guest is on a site of Ta, 0.17 Å from its centre. Empty site: Ta (2.7 Å from the guest)."}, "B": {"energy, eV": 0.57, "form": "The guest is on a site of Ta, 0.03 Å from its centre. Empty site: Ta (4.6 Å from the guest)."}}, "hops": [{"from": "A", "to": "B", "in which": "an atom of Ta moves 2.56 Å", "top, eV": 1.1}, {"from": "B", "to": "A", "in which": "an atom of Ta moves 2.56 Å", "top, eV": 1.1}, {"from": "A", "to": "A", "in which": "the guest moves 2.52 Å", "top, eV": 0.55}]}, "run_times": ["r²SCAN relaxation of the perfect supercell, in our DFT code (108 atoms): 93 s on 16 vCPUs (AMD EPYC).", "r²SCAN single points at the full cutoff, on the fine mesh with a search for lower electronic states, and on the coarse mesh, in our DFT code, 2 runs (107 to 108 atoms): 811 to 995 s each on 16 vCPUs (AMD EPYC).", "single points in PBEsol, RPBE, optB86b-vdW, in our DFT code, 2 runs (107 to 108 atoms): 147 to 170 s each on 8 vCPUs (AMD EPYC).", "relaxations of a reference crystal or molecule in each functional, in our DFT code, 4 runs (1 to 6 atoms): 5 to 50 s each on 8 vCPUs (AMD EPYC, Intel Xeon 6975P-C).", "a search for forms and paths with the learned potential PET-OMat-S 1.0, which only proposes structures (107 atoms): 176 s on 8 vCPUs (AMD EPYC).", "a stretch of the search for the lowest path, which is many r²SCAN relaxations and elastic bands, in our DFT code (107 atoms): 61 s on one H100.", "r²SCAN single points at the full cutoff, on the fine mesh with a search for lower electronic states, and on the coarse mesh, in our DFT code, 5 runs (107 to 108 atoms): 35 to 55 s each on one H100.", "single points in PBEsol, RPBE, optB86b-vdW, in our DFT code, 2 runs (107 to 108 atoms): 11 to 28 s each on one H100.", "a search for single sites' forms with the learned potential PET-OMat-S 1.0, which only proposes structures, 2 runs (107 to 108 atoms): 32 to 107 s each on 4 vCPUs (AMD EPYC, Intel Xeon).", "r²SCAN relaxations of one site, in our DFT code, 2 runs (107 to 108 atoms): 90 to 173 s each on 8 vCPUs (AMD EPYC, AMD EPYC 9755)."]}